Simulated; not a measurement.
{"formula": "TlBO2", "space_group": "P4_1", "property": "elastic stiffness", "method": {"name": "r²SCAN, from the stresses under strains of about 1% with the atoms relaxed, at 0 K", "program": "dft", "known_error": "In our tests of r²SCAN on semiconductors and insulators without moments, the bulk modulus was typically 6% from the measured one (167 crystals), and the shear modulus 4%, mostly too high (57)."}, "notes": ["The constants are the independent ones, in Voigt's notation, with x along a and y in the plane of a and b.", "The first three moduli are a polycrystal's, as Hill's means of Reuss's and Voigt's bounds, and they give the sound speeds and the Debye temperature. The hydrostatic bulk modulus is a single crystal's, in the limit of zero pressure. The minimum conductivity is Cahill's estimate of what vibrations alone would carry in the same solid fully disordered, at high temperature, and isn't the crystal's.", "An elastically stable crystal can still have unstable vibrations.", "The values leave out spin–orbit coupling.", "The remaining notes are on the crystal's structure and ground state.", "The gap in r²SCAN is typically 20 to 30% too narrow, by our tests.", "With spin–orbit coupling a gap in r²SCAN is usually too narrow, so it needn't be nearer the real one than the gap without."], "caution": "Some of these results are doubtful; see the notes after them.", "values": {"bulk_modulus_GPa": 21.9, "shear_modulus_GPa": 13.6, "young_modulus_GPa": 33.7, "poisson_ratio": 0.24, "elastically_stable": true, "elastic_constants_GPa": {"C11": 25.2, "C12": 13.1, "C13": 13.0, "C33": 97.9, "C44": 15.7, "C66": 10.4, "C16": -0.5}, "density_g_per_cm3": 6.35, "hydrostatic_bulk_modulus_GPa": 18.7, "bulk_modulus_bounds_GPa": [18.7, 25.2], "shear_modulus_bounds_GPa": [11.5, 15.6], "universal_anisotropy_index": 2.2, "bulk_over_shear_modulus": 1.62, "young_moduli_along_x_y_z_GPa": [17.9, 17.9, 89.1], "linear_compressibilities_along_x_y_z_per_TPa": [24.9, 24.9, 3.61], "longitudinal_sound_speed_km_per_s": 2.51, "transverse_sound_speed_km_per_s": 1.46, "mean_sound_speed_km_per_s": 1.62, "debye_temperature_K": 191, "minimum_lattice_thermal_conductivity_W_per_m_K": 0.47}, "structure": {"cell": {"a": 7.423, "c": 9.381}, "sites": [["Tl", "4a", 0.0253, 0.2624, 0], ["Tl", "4a", 0.2664, 0.732, 0.1598], ["B", "4a", 0.1376, 0.5386, 0.7349], ["B", "4a", 0.406, 0.4532, 0.8847], ["O", "4a", 0.0411, 0.4504, 0.2134], ["O", "4a", 0.212, 0.499, 0.8666], ["O", "4a", 0.2545, 0.5736, 0.622], ["O", "4a", 0.4614, 0.5149, 0.025]], "relaxed_in": "r²SCAN", "starting_structure": "a measured one from the Crystallography Open Database"}, "ground_state": {"method": "r²SCAN", "program": "dft", "energy_above_hull_meV_per_atom": 0, "magnetic_order": "none"}, "notes_on_the_results": {"notes": ["The crystal is so anisotropic that its polycrystal's shear modulus, and what follows from that, is only a rough guide."]}, "run_times": {"this_property": ["r²SCAN relaxation in a fixed cell for the elastic constants, 5 runs (32 atoms, 36 k-points): from 10 s (1 step) to 66 s (7 steps) on 16 vCPUs (AMD EPYC), summing to 3.9 min."]}}